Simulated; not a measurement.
{"formula": "CdO", "space_group": "Fm-3m", "property": "point defect", "of": {"defect": "C on O's site"}, "method": {"name": "HSE06 supercell at one k-point, with the atoms relaxed from where r²SCAN left them after a search in PBEsol, and corrected for its size, with r²SCAN's changes of energy in a larger supercell of 128 atoms", "program": "VASP 6.6.1, with our DFT code for the band gap and the permittivities, and pydefect 0.10.1 for the correction", "known_error": "Only two deep acceptors' levels were checked, which were 0.06 and 0.13 eV deeper than measured; those tests had no larger supercell, no relaxation in the hybrid and no host whose gap r²SCAN closes."}, "notes": ["The remaining notes are on the crystal's structure and ground state.", "The gap of an oxide of Zn, Cd, In or tetravalent Sn in r²SCAN is often half the real one."], "caution": "Some of these results are doubtful; see the notes after them.", "values": {"host_band_gap_eV": 0.9, "stable_charges": null, "transition_levels": [{"charges": "+4/+3", "above_valence_band_eV": null, "below_conduction_band_eV": null}, {"charges": "+3/+2", "above_valence_band_eV": null, "below_conduction_band_eV": null}, {"charges": "+2/+1", "above_valence_band_eV": null, "below_conduction_band_eV": null}, {"charges": "+1/0", "above_valence_band_eV": null, "below_conduction_band_eV": null}]}, "structure": {"cell": {"a": 4.706}, "sites": [["Cd", "4a", 0, 0, 0], ["O", "4b", 0.5, 0.5, 0.5]], "relaxed_in": "r²SCAN", "starting_structure": "a measured one from the Crystallography Open Database"}, "ground_state": {"method": "r²SCAN", "program": "our DFT code", "energy_above_hull_meV_per_atom": 0, "magnetic_order": "none"}, "notes_on_the_results": {"notes": ["Charges from +4 to −2 were calculated, in a supercell of 54 atoms whose images lie 10.0 Å apart. There, at one mean-value k-point, away from Γ, VASP relaxed 26 defect structures with PBEsol, and then, with r²SCAN, the best at each charge that the defect held. A relaxation stops, often at its first step in the second functional, once it is predicted to gain under 4 meV more in the first or 8 meV in the second, and that gain is counted. One that runs out of steps may have up to 50 meV left. The size correction (after Kumagai and Oba) uses a static permittivity of 17.4. That permittivity may not be converged.", "VASP then relaxed the perfect cell and seven of the defect's structures in HSE06, on the same lattice. The perfect cell's atoms hardly moved. The valence-band top is the perfect cell's highest level, moved by r²SCAN's step from its k-point to the true top, and the gap of 0.9 eV is HSE06's by our DFT code.", "With r²SCAN, VASP also relaxed the states that are stable or nearly so in a larger supercell, of 128 atoms whose images lie 13.3 Å apart, and corrected them likewise. That changed their energies by −0.13 eV at +4. HSE06 wasn't run in that cell, and its energies at those charges are given the same changes.", "As the Fermi level rises through the gap, the defect's charge seems to go from +4 to +3, then +2, then +1, then 0. (+4/+3) isn't settled: at a charge of +3, the search for a trapped electron found only one that has at most a quarter of its orbital on any one atom, and whose depth this method can't give. Such a carrier can still be a small polaron that one atom shares with its neighbours. By r²SCAN or r²SCAN+rVV10, with the self-interaction taken out, most that we examined had over two thirds of their orbital on seven atoms. (+3/+2) isn't settled: at a charge of +3, the search for a trapped electron found only one that has at most a quarter of its orbital on any one atom, and whose depth this method can't give. (+2/+1) isn't settled: at a charge of +2, a further electron may well be held like the one before it, but this method can't show by how much. (+1/0) isn't settled: at a charge of +1, a further electron may well be held like the one before it, but this method can't show by how much. It isn't known whether the defect can turn negative.", "Counting from the valence-band top, the study from r²SCAN's energies, in the same gap, has (+4/+3) not settled; (+3/+2) not settled; (+2/+1) not settled; (+1/0) not settled. Not all of that study's levels are settled.", "At a charge of +4, it has 1 O at 1.17 Å and 2 Cd at 2.21 Å, where O had 6 Cd at 2.35 Å (of which 4 Cd are now 3.46 to 4.52 Å away), and lies 2.4 Å off the site.", "The defect's own relaxation in HSE06 gained 0.06 eV at +4, 0.07 eV at +3, 0.03 eV at +2, 0.00 eV at +1, 0.00 eV at 0, 0.01 eV at −1 and 0.01 eV at −2.", "These further numbers aren't settled. By HSE06's own states, at +4, +3, +2, +1, 0, −1 and −2, (+3/+2) lies 0.22 eV inside the conduction band, (+1/0) lies 0.35 eV inside the conduction band, (+4/+3) lies 0.42 eV inside the conduction band and (+2/+1) lies 0.70 eV inside the conduction band.", "No charge more positive than +4 was calculated, though it may reach one, so a level may be missing. At a charge of +4 it has moved so far that it is really an interstitial beside a vacancy. Only the nearest neighbours are listed, so longer bonds may be left out.", "The remaining notes are on the crystal's structure and ground state.", "Learned potentials relaxed some other structures of this formula and put them higher, and DFT didn't calculate them, so one may still be lower."]}, "run_times": {"this_property": ["Our DFT code, r²SCAN single point, 2 runs (2 atoms): 4 s (7×7×7 k-mesh) and 4 s (11×11×11 k-mesh) on 4 vCPUs (AMD EPYC).", "Our DFT code, r²SCAN single point with band energies, 3 runs (2 atoms): from 6 s (10×10×10 k-mesh, bands at 5 k-points) to 7 s (10×10×10 k-mesh, bands at 146 k-points) on 4 vCPUs (Intel Xeon), summing to 19 s.", "Our DFT code, HSE06 single point (2 atoms, 8×8×8 k-mesh): 4 s on 16 vCPUs (AMD EPYC).", "Our DFT code, r²SCAN DFPT Γ-point phonons, permittivity and Born charges with their ground state (2 atoms, 10×10×10 k-mesh, further k-points of its own for the field's response): 27 s on 4 vCPUs (Intel Xeon).", "pydefect, finite-size charge corrections, 39 runs: 2 to 3 s each on 4 vCPUs, summing to 81 s.", "Its runs, timed or not, include those on the perfect crystal, and the semilocal search for the defect's structures."]}}